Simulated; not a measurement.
{"material": "amorphous Hf₂Si₂O₅N₂", "defect": "interstitial B", "method": "These results are calculated by density functional theory, in the hybrid HSE06 unless a key names another functional. The film is modelled by 6 periodic cells, with no surface, which were chosen from 12 for a low energy, a wide gap and few dangling bonds. First the learned potential PET-MAD-S 1.6 quenched them from the melt at about 70 K/ps, with springs to keep hot anions from pairing. r²SCAN then aged each by keeping whichever of over 100 local disturbances lowered it, and r²SCAN+rVV10 relaxed it to zero stress. Plain r²SCAN then relaxed its atoms once more. Each site is a random hollow of a cell. The film only relaxes about the defect, and isn't melted or annealed with it, so an impurity that was there during growth may be bonded otherwise. The search can move the defect by a bond or more, and to another place at each charge. Our plane-wave PAW DFT code relaxed each charge at fixed volume and spin, first in r²SCAN (500 eV) from distorted starts and from the neighbouring charges' structures, and then in HSE06 (450 eV) from the best of those, at Γ. Spin–orbit coupling and zero-point motion are left out. Charged cells have Kumagai and Oba's correction, and vertical levels that of Gake et al., both in our own code, with the film's dielectric constants from perturbation theory in r²SCAN, at Γ in one to three of its cells.", "known_error": "In our tests, mostly on vacancies, H and main-group guests in oxides and nitrides, a site's thermodynamic level in HSE06 moved by 0.05 eV in VASP at the same structures (root mean square), by 0.2 in a cell four times as large, and by 0.2 with 60% more starts, which moved a mean of six sites by 0.1. Most hardly moved, and a few by 1 eV or more. Those starts moved HSE06's vertical levels by 0.4 eV, and formation energies in both HSE06 and r²SCAN by 0.2, apart from two sites in Si₃N₄. Where we compared them, HSE06's gaps of such cells lay from about 1.5 eV under measured ones (SiO₂ and AlN) to about 1 over (Nb₂O₅), so whether a level near an edge is in a real film's gap isn't settled.", "check_against_measurements": "We found no measured level of an identified defect in an amorphous nitride. In HSE06, eleven vertical levels in amorphous oxides were 0.9 eV from measured absorption, photoemission and detrapping energies (root mean square), which misses our bar of 0.6, though an absorption also has the attraction that these leave out. The error in a change was 1.2 eV, against 2.1 for predicting none. HSE06's thermodynamic levels in two silicate glasses failed against redox potentials in melts: under 80% of pairs were in order, and changes were worse than predicting none. A melt compensates each charge and these cells don't, and the errors follow the defect's charge, by about 1 eV for each unit.", "definitions": "A level is the Fermi level at which two relaxed charges are equal in energy, whatever barrier lies between them. A vertical level keeps the atoms of its first charge, and has no attraction between electron and hole. Each method's edges are its own highest filled and lowest empty levels of the same cell with nothing added. They can be tail states, and they and the film's own traps can lie on the miscoordinated atoms that a fast quench leaves. U is the level at which a charge gains an electron less that at which it loses one. It is given only at sites where every carrier is on or beside the defect, and the spin on the B changes in both steps with no bond between anions made or broken, so its mean needn't be the difference of the mean levels. A carrier counts as spread if under about half of it lies in a sphere of 15 atoms' volume. So small a cell can't hold a shallow, hydrogen-like state. A state with no unpaired electron is spin-restricted. Each method has its own state of each charge, which is the lowest that it found, except that one with a spread carrier has to be 0.7 eV lower to count, and one with a carrier trapped elsewhere 0.5 eV. Charges that weren't tried can be lower, as the film itself can trap further carriers. A bond is any contact within 0.45 Å of the covalent radii's sum that no third atom bridges at over 80°. Formation energies have the Fermi level at the method's own valence edge, and exchange atoms with α-rhombohedral B. They leave out what the glass itself gained, where undoing the defect shows a gain. If the B held all the change, its formal valence would be the charge. An atom's spin or share is that in its Voronoi cell.", "charges_tried": ["+3", "+2", "+1"], "site": "3 of 6", "place_angstrom": [3.96, 6.23, 10.44], "the_host_cells_atoms_by_number_of_bonds_in_r2scan": {"Hf": {"5": 3, "6": 10, "7": 6, "8": 1}, "N": {"3": 8, "4": 12}, "O": {"2": 19, "3": 29, "4": 2}, "Si": {"4": 20}}, "structure_before_relaxing_made_from_the_r2scan_host": {"lattice_angstrom": [[11.173, -0.176, -0.069], [-0.179, 10.905, -0.076], [-0.07, -0.076, 11.481]], "positions_angstrom": {"Hf1": [9.82, 8.28, 0.69], "Hf2": [6.39, 10.63, 3.7], "Hf3": [3.21, 0.43, 2.74], "Hf4": [1.34, 8.07, 3.59], "Hf5": [1.79, 8.19, 10.33], "Hf6": [5.56, 7.29, 6.98], "Hf7": [5.02, 3.92, 2.46], "Hf8": [0.6, 6.17, 7.95], "Hf9": [10.5, 5.46, 2.31], "Hf10": [8.42, 5.91, 7.16], "Hf11": [3.77, 10.14, 5.66], "Hf12": [1.84, 3.45, 2.27], "Hf13": [9.34, 8.34, 8.86], "Hf14": [0.58, 10.73, 4.97], "Hf15": [7.4, 6.37, 3.82], "Hf16": [4.96, 10.08, 8.61], "Hf17": [9.96, 3.58, 8.81], "Hf18": [3.8, 6.68, 1.12], "Hf19": [6.39, 7.44, 10.22], "Hf20": [0.14, 4.32, 5.33], "N21": [3.0, 10.17, 9.88], "N22": [1.26, 10.11, 2.89], "N23": [10.41, 0.23, 6.31], "N24": [4.33, 10.01, 3.67], "N25": [6.77, 5.69, 5.77], "N26": [5.77, 7.52, 0.62], "N27": [3.21, 7.57, 2.92], "N28": [-0.15, 3.75, 3.24], "N29": [8.05, 8.77, 10.76], "N30": [10.16, 4.67, 6.95], "N31": [0.41, 4.94, 9.56], "N32": [5.6, 9.84, 10.6], "N33": [5.9, 3.23, 7.0], "N34": [0.13, 6.4, 4.53], "N35": [2.65, 0.86, 4.87], "N36": [6.21, 8.26, 3.45], "N37": [6.58, 3.26, 1.05], "N38": [10.32, 7.41, 7.2], "N39": [2.17, 6.42, 11.23], "N40": [5.38, 3.5, 9.83], "O41": [4.33, 7.89, 5.35], "O42": [5.39, 3.59, 4.41], "O43": [4.85, 5.0, 0.46], "O44": [5.8, 5.7, 2.91], "O45": [6.05, 0.85, 8.27], "O46": [3.55, 0.02, 7.58], "O47": [10.53, 1.79, 8.65], "O48": [4.35, 5.33, 6.32], "O49": [3.27, 4.53, 8.61], "O50": [7.12, 5.39, 10.91], "O51": [9.33, 2.32, 4.76], "O52": [8.28, 7.71, 2.04], "O53": [7.72, 0.86, 0.13], "O54": [3.26, 2.95, 6.56], "O55": [5.73, 0.74, 5.55], "O56": [3.17, 4.92, 2.18], "O57": [9.19, 3.77, 10.67], "O58": [1.89, 7.54, 8.53], "O59": [3.61, 2.39, 2.49], "O60": [2.57, 3.73, 10.94], "O61": [8.31, -0.14, 4.65], "O62": [9.6, 10.22, 8.66], "O63": [3.36, 8.66, 0.29], "O64": [2.17, 3.65, 4.31], "O65": [8.97, 2.17, 2.0], "O66": [6.62, 1.28, 2.65], "O67": [8.96, 6.23, 9.4], "O68": [0.69, 4.64, 0.92], "O69": [8.75, 5.17, 3.04], "O70": [10.76, 0.79, 3.36], "O71": [9.62, 6.13, 0.47], "O72": [10.89, 8.16, 10.39], "O73": [1.35, 1.44, 1.63], "O74": [0.79, 2.49, 5.97], "O75": [1.96, 9.22, 5.37], "O76": [1.73, 5.15, 6.59], "O77": [4.94, 7.91, 8.85], "O78": [6.12, 5.7, 8.39], "O79": [7.99, 1.48, 6.75], "O80": [5.44, 9.36, 6.83], "O81": [8.77, 7.02, 5.28], "O82": [7.54, 7.78, 7.85], "O83": [10.33, 10.18, 1.06], "O84": [6.92, 9.84, 1.54], "O85": [10.72, 8.76, 4.64], "O86": [3.07, 1.92, 9.27], "O87": [7.95, 4.03, 8.35], "O88": [1.12, 0.15, 8.35], "O89": [0.06, 7.61, 2.02], "O90": [4.17, 0.23, 1.01], "Si91": [2.61, 0.43, 8.86], "Si92": [5.66, 4.38, 5.75], "Si93": [6.31, 4.06, 8.46], "Si94": [2.3, 2.42, 5.38], "Si95": [6.02, 4.16, 11.29], "Si96": [10.72, 0.36, 7.96], "Si97": [0.38, 0.22, 2.14], "Si98": [9.03, 0.92, 5.64], "Si99": [1.39, 4.95, 10.96], "Si100": [10.34, 7.39, 5.42], "Si101": [8.78, 5.3, 10.76], "Si102": [3.14, 4.48, 7.02], "Si103": [9.96, 2.28, 3.25], "Si104": [7.15, 10.2, -0.09], "Si105": [4.07, 10.05, -0.21], "Si106": [6.72, 8.21, 1.81], "Si107": [4.5, 8.25, 3.76], "Si108": [7.47, 1.9, 1.4], "Si109": [3.61, 3.38, 9.73], "Si110": [6.37, 1.56, 6.84], "B111": [3.96, 6.23, 10.44]}}, "gap_in_hse06_ev": 4.3, "gap_in_r2scan_ev": 3.34, "levels": [{"charges": "+3/+2", "above_valence_edge_in_hse06_ev": 3.24, "below_conduction_edge_in_hse06_ev": 1.06, "above_valence_edge_in_r2scan_ev": 2.45}, {"charges": "+2/+1", "above_valence_edge_in_hse06_ev": 1.96, "below_conduction_edge_in_hse06_ev": 2.34, "above_valence_edge_in_r2scan_ev": 1.43}, {"charges": "+3/+1", "above_valence_edge_in_hse06_ev": 2.6, "below_conduction_edge_in_hse06_ev": 1.7, "above_valence_edge_in_r2scan_ev": 1.94}], "vertical_levels": [{"from_charge": "+2", "to_charge": "+3", "above_valence_edge_in_hse06_ev": 0.48, "below_conduction_edge_in_hse06_ev": 3.82}, {"from_charge": "+2", "to_charge": "+1", "above_valence_edge_in_hse06_ev": 3.86, "below_conduction_edge_in_hse06_ev": 0.44}, {"from_charge": "+1", "to_charge": "+2", "above_valence_edge_in_hse06_ev": -0.45, "below_conduction_edge_in_hse06_ev": 4.75, "notes_on_hse06": ["Here it lies within the valence band."]}], "u_by_charge_in_hse06_ev": {"+2": -1.28}, "states_in_hse06": [{"charge": "+3", "unpaired_electrons": 0, "lowest_of_the_charges_tried_at_fermi_levels": "below 2.60 eV", "formation_energy_in_r2scan_ev": -3.5, "correction_included_in_hse06_ev": 1.38, "bonds_of_the_added_B": "O at 1.44, O at 1.46, O at 1.49, N at 1.55 Å", "other_minima": [{"uncorrected_energy_over_this_in_hse06_ev": 0.26, "unpaired_electrons": 0}], "unpaired_electrons_tried_in_either_method": [0], "starts": {"HSE06": 2, "r²SCAN": 13}, "largest_force_ev_per_angstrom": 0.005, "relaxed_positions_of_atoms_that_moved_over_0.15_angstrom": {"Hf2": [6.37, 10.78, 3.71], "Hf5": [1.92, 8.02, 10.35], "Hf7": [5.12, 3.67, 2.57], "Hf18": [4.19, 6.83, 1.41], "N21": [2.98, 10.02, 9.92], "N26": [6.0, 7.58, 0.72], "N37": [6.48, 3.35, 0.98], "N39": [2.42, 6.11, 11.28], "O42": [5.59, 3.59, 4.44], "O43": [4.77, 5.29, -0.08], "O44": [5.58, 5.66, 2.74], "O49": [3.25, 4.39, 8.54], "O52": [8.44, 7.81, 2.14], "O56": [3.35, 4.71, 1.62], "O58": [1.96, 7.39, 8.57], "O60": [2.77, 3.74, 10.92], "O61": [8.31, 0.01, 4.6], "O63": [3.51, 8.5, 0.29], "O64": [2.23, 3.68, 4.17], "O66": [6.43, 1.47, 2.62], "O72": [11.03, 8.08, 10.39], "O74": [0.81, 2.48, 5.81], "O84": [7.02, 9.95, 1.61], "O86": [3.03, 1.8, 9.36], "Si99": [1.22, 4.94, 10.92], "Si106": [6.91, 8.32, 1.9], "Si109": [3.7, 3.24, 9.58], "B111": [3.32, 4.9, 11.64]}}, {"charge": "+2", "unpaired_electrons": 1, "carriers": "on or beside the defect", "formation_energy_in_r2scan_ev": -1.05, "correction_included_in_hse06_ev": 0.71, "bonds_of_the_added_B": "O at 1.41, O at 1.44, O at 1.45 Å", "atoms_with_most_spin": [{"atom": "B111", "spin": 0.52}], "other_minima": [{"uncorrected_energy_over_this_in_hse06_ev": 0.79, "unpaired_electrons": 1}], "unpaired_electrons_tried_in_either_method": [1], "starts": {"HSE06": 2, "r²SCAN": 21}, "largest_force_ev_per_angstrom": 0.043, "relaxed_positions_of_atoms_that_moved_over_0.15_angstrom": {"Hf7": [5.25, 3.56, 2.58], "Hf18": [3.84, 6.9, 1.12], "N37": [6.69, 3.34, 1.0], "O42": [5.5, 3.44, 4.52], "O43": [4.83, 5.22, 0.1], "O44": [5.81, 5.46, 2.84], "O56": [3.32, 4.72, 1.77], "O60": [2.82, 3.84, 10.98], "O66": [6.52, 1.46, 2.62], "Si109": [3.74, 3.33, 9.61], "B111": [3.77, 4.2, 12.02]}}, {"charge": "+1", "unpaired_electrons": 0, "carriers": "on or beside the defect", "lowest_of_the_charges_tried_at_fermi_levels": "above 2.60 eV", "formation_energy_in_r2scan_ev": 0.39, "correction_included_in_hse06_ev": 0.21, "bonds_of_the_added_B": "O at 1.50, O at 1.51, N at 1.67, Si at 1.95 Å", "other_minima": [{"uncorrected_energy_over_this_in_hse06_ev": 0.13, "unpaired_electrons": 0}], "unpaired_electrons_tried_in_either_method": [0, 2], "starts": {"HSE06": 2, "r²SCAN": 39}, "largest_force_ev_per_angstrom": 0.035, "relaxed_positions_of_atoms_that_moved_over_0.15_angstrom": {"Hf5": [1.9, 7.99, 10.28], "Hf9": [10.35, 5.54, 2.44], "Hf18": [3.99, 6.65, 1.31], "N39": [2.54, 6.0, 11.1], "N40": [5.59, 3.41, 9.69], "O42": [5.63, 3.6, 4.33], "O43": [4.66, 4.77, 0.32], "O44": [5.65, 5.76, 2.72], "O48": [4.37, 5.32, 6.09], "O49": [3.41, 4.5, 8.35], "O54": [3.35, 2.94, 6.38], "O60": [2.18, 3.66, 11.57], "O63": [3.41, 8.48, 0.23], "O67": [8.81, 6.31, 9.47], "O68": [0.46, 4.94, 1.07], "O69": [8.57, 5.11, 3.06], "O71": [9.48, 6.17, 0.51], "O72": [11.01, 8.05, 10.41], "O87": [8.03, 4.09, 8.24], "O90": [4.09, 0.06, 1.04], "Si99": [1.15, 4.95, 11.11], "Si102": [3.18, 4.47, 6.79], "Si109": [3.82, 3.43, 9.51], "B111": [3.3, 4.51, 11.05]}}]}